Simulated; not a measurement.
{"formula": "Hf2Ni2Cu", "space_group": "P4/mbm", "property": "plasma frequency and Fermi velocity", "method": {"name": "r²SCAN", "program": "The DFT code and BoltzTraP2 26.3.1", "known_error": "In our tests on 28 metals, its plasma frequencies missed the measured ones by 13% in the median and were mostly too high, most of all in the magnets Fe and FeSn, at 1.7 and 2.6 times the measured."}, "notes": ["BoltzTraP2 interpolated the bands from 345 irreducible k-points. The sums over the Fermi surface are at 300 K, without spin–orbit coupling. The plasma frequency is Drude's, unscreened. All electrons are taken to have one mean free path λ, which isn't calculated. Correlations that make electrons heavier are left out."], "structure": {"cell": {"a": 6.832, "c": 3.266}, "sites": [["Hf", "4g", 0.1746, 0.6746, 0], ["Ni", "4h", 0.3737, 0.8737, 0.5], ["Cu", "2b", 0, 0, 0.5]], "relaxed_in": "r²SCAN", "starting_structure": "a calculated one from the Alexandria database"}, "values": {"plasma_frequency_eV": 4.33, "rms_fermi_velocity_1e5_m_per_s": 4.18, "resistivity_times_mean_free_path_1e-16_ohm_m2": 11.6, "lowest_plasma_frequency_eV": 3.8, "highest_plasma_frequency_eV": 5.23, "resistivity_times_mean_free_path_along_best_axis_1e-16_ohm_m2": 8.13, "resistivity_times_mean_free_path_along_worst_axis_1e-16_ohm_m2": 14.6}, "ground_state": {"method": "r²SCAN", "program": "dft", "energy_above_hull_meV_per_atom": 69, "magnetic_order": "none"}, "notes_on_the_results": {"notes": ["The plasma frequency is 3.80 eV in the ab plane and 5.23 along c, with a root mean square of 4.33. On their own k-mesh, these sums have 0.63 states per eV and atom at the Fermi level.", "The resistivity times λ is 14.6 × 10⁻¹⁶ Ω m² in the ab plane and 8.13 along c, with a harmonic mean of 11.6."]}, "run_times": {"this_property": ["r²SCAN single point with band energies (10 atoms, 300 k-points, bands at 60 k-points): 30 s on 4 vCPUs (Intel Xeon).", "r²SCAN single point with band energies, 4 runs (10 atoms, 300 k-points): from 10 s (bands at 147 k-points) to 33 s (bands at 320 k-points) on 16 vCPUs (Intel Xeon), summing to 1.7 min.", "BoltzTraP2, band interpolation and Boltzmann transport, 3 runs (10 atoms, 10 bands): from 4 s (60 irreducible k-points) to 6 s (345 irreducible k-points) on 4 vCPUs (Intel Xeon), summing to 16 s.", "Together these used 30 vCPU-minutes."]}}